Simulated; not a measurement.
{"subject": "Segregation of Mo to the coincidence interface of Ru(0001) with N-terminated WC-type TaN(0001)", "series": ["Guests at the coincidence interface of Ru(0001) with N-terminated WC-type TaN(0001), in which the guest changes", "Mo at the interfaces of Ru (hcp), in which the other material or the faces that meet changes"], "method": "Plane-wave PAW r²SCAN, at a cutoff of 510 eV, with no spin–orbit coupling, zero-point energy or entropy. The periodic cell has 187 sites and one guest for every 1.01 nm² of the interface, 10.8 Å from its images. Its size is fixed, and its second interface, whose atoms are held, is 12.3 Å away across the Ru. The learned potential PET-MAD proposed forms at the interface from 27 starts. r²SCAN relaxed 7 of those forms, mostly the likeliest to be lowest. The perfect crystal, in a cell of 96 sites, was searched likewise. The starts had the guest both on sites and in holes, and an atom that it replaces goes to the perfect crystal. A guest beside a vacancy wasn't tried, and a large one may lie lower there. Nor was it tried on the sites of the TaN or inside that, where it may lie lower. Relaxations ran to 0.015 eV/Å, looser than the program's default, on 4 k-points with a Gaussian smearing of 0.25 eV. Each energy is a single point on 25 k-points, at a smearing of 0.15 eV, with a search for lower electronic states, extrapolated to no smearing. In those the program solves a few k-points and interpolates to the rest, which isn't its default, and the search's trials take a coarser mesh. The other cells' meshes are about as dense. The other methods are such single points on r²SCAN's lowest structures, scaled to their own volume of Ru: PBEsol (480 eV, lengths × 0.9954) and RPBE (480 eV, lengths × 1.0116). Neighbours are an element's atoms up to 1.25 times as far as its nearest. A segregation energy is a form's energy less that of the guest's lowest form in the perfect crystal, so a negative one means that the interface binds it. Whether the guest would dissolve or precipitate isn't tested.", "known_errors": "In our tests on 6 cases at interfaces, twice the area moved the lowest segregation energy by 0.04 eV on average (8% of the mean size, and at most 0.11 eV), and the change in the work of separation by 0.07 eV on average (8% of the mean size, and at most 0.18 eV). Harder searches on other potentials found a form over 0.05 eV lower, in the bulk or at the interface, in none of 20 random cases, and on the faces in 4 of 20. None of those tests had a compound wire or SiO2. ", "lab_check": "Too few measurements could be compared to pass or fail our segregation energies at interfaces. Against the only one, a loosely measured enthalpy at Al's interface with Al₂O₃, r²SCAN bound the guest too weakly, by 57% of the measured size.", "clean_interface": {"method": "r²SCAN", "surface_cells_of_wire_and_partner": [16, 13], "angle_between_their_shortest_lattice_vectors_deg": 13.9, "wire_strain_percent": 0, "partner_principal_strains_percent": [2.2, 2.2], "wire_thickness_A": 12.3, "partner_thickness_A": 10.0, "wire_atoms_in_a_full_layer": 16, "wire_atoms_added_at_the_interface": 0, "wires_outer_layers": [{"atoms": 16, "spacing_from_the_partners_first_layer_A": 1.81}], "pairs_across_the_interface": {"Ru-N": {"shortest_A": 1.97, "within_2.6_A": {"pairs_per_nm2": 18.7, "mean_A": 2.11}}, "Ru-Ta": {"shortest_A": 2.98, "within_3.79_A": {"pairs_per_nm2": 35.5, "mean_A": 3.43}}}, "work_of_separation_J_m2": 3.05, "work_of_parting_one_layer_within_the_wire_J_m2": 5.81, "found_by": "learned potentials' searches over translations and the number of the wire's atoms, with the lowest forms relaxed in r²SCAN. The orientation and termination were chosen, and the interface was kept sharp."}, "in_the_perfect_crystal": [{"form": "in place of Ru", "r²SCAN": {"site_without_the_guest": {"neighbours": "12 Ru at a mean 2.67 Å", "Voronoi_volume_A3": 13.5}, "guest_to_neighbours_A": {"Ru": [2.65, 2.65, 2.65, 2.65, 2.65, 2.65, 2.72, 2.72, 2.72, 2.72, 2.72, 2.72]}, "guest_Voronoi_volume_A3": 13.7, "largest_move_of_the_host_A": 0.02, "guest_Bader_charge_e": 0.85}}], "at_the_interface": [{"form": "in place of Ru, 0.9 Å from the plane", "such_places_per_nm2": 2.96, "r²SCAN": {"site_without_the_guest": {"neighbours": "1 N at a mean 2.17 Å and 9 Ru at a mean 2.65 Å", "Voronoi_volume_A3": 12.7}, "guest_off_that_site_A": 0.44, "guest_to_neighbours_A": {"N": [2.07, 2.31, 2.32], "Ru": [2.62, 2.69, 2.72, 2.75, 2.8, 2.83, 2.85, 2.86, 2.9]}, "guest_Voronoi_volume_A3": 12.5, "largest_move_of_the_host_A": 0.15, "guest_Bader_charge_e": 1.2, "segregation_energy_eV": -0.88}}, {"form": "in place of Ru, 0.9 Å from the plane", "such_places_per_nm2": 2.96, "r²SCAN": {"site_without_the_guest": {"neighbours": "1 N at a mean 2.12 Å and 9 Ru at a mean 2.69 Å", "Voronoi_volume_A3": 12.8}, "guest_to_neighbours_A": {"N": [2.12, 2.34, 2.38], "Ru": [2.6, 2.71, 2.72, 2.73, 2.75, 2.76, 2.78, 2.78, 2.86], "Ta": [2.86]}, "guest_Voronoi_volume_A3": 12.5, "largest_move_of_the_host_A": 0.16, "guest_Bader_charge_e": 1.15, "segregation_energy_eV": -0.83}}, {"form": "in place of Ru, 0.8 Å from the plane (the tightest site)", "such_places_per_nm2": 2.96, "r²SCAN": {"site_without_the_guest": {"neighbours": "2 N at a mean 2.23 Å, 9 Ru at a mean 2.69 Å and 3 Ta at a mean 3.49 Å", "Voronoi_volume_A3": 12.6}, "guest_to_neighbours_A": {"N": [2.14, 2.18], "Ru": [2.63, 2.66, 2.68, 2.68, 2.71, 2.73, 2.76, 2.78, 2.85]}, "guest_Voronoi_volume_A3": 12.6, "largest_move_of_the_host_A": 0.06, "guest_Bader_charge_e": 1.13, "segregation_energy_eV": -0.74}}, {"form": "in place of Ru, 3.0 Å from the plane", "such_places_per_nm2": 0.99, "r²SCAN": {"site_without_the_guest": {"neighbours": "12 Ru at a mean 2.65 Å", "Voronoi_volume_A3": 13.2}, "guest_to_neighbours_A": {"Ru": [2.56, 2.56, 2.56, 2.66, 2.66, 2.66, 2.72, 2.72, 2.72, 2.73, 2.73, 2.73]}, "guest_Voronoi_volume_A3": 13.4, "largest_move_of_the_host_A": 0.02, "guest_Bader_charge_e": 0.93, "segregation_energy_eV": -0.39}}, {"form": "in place of Ru, 0.9 Å from the plane", "such_places_per_nm2": 2.96, "r²SCAN": {"site_without_the_guest": {"neighbours": "1 N at a mean 1.99 Å and 9 Ru at a mean 2.66 Å", "Voronoi_volume_A3": 12.8}, "guest_to_neighbours_A": {"N": [1.98], "Ru": [2.59, 2.63, 2.65, 2.67, 2.68, 2.71, 2.72, 2.76, 2.76]}, "guest_Voronoi_volume_A3": 12.9, "largest_move_of_the_host_A": 0.05, "guest_Bader_charge_e": 1.08, "segregation_energy_eV": -0.37}}, {"form": "in place of Ru, 0.9 Å from the plane", "such_places_per_nm2": 2.96, "r²SCAN": {"site_without_the_guest": {"neighbours": "1 N at a mean 2.00 Å and 9 Ru at a mean 2.66 Å", "Voronoi_volume_A3": 12.8}, "guest_to_neighbours_A": {"N": [1.97], "Ru": [2.62, 2.62, 2.68, 2.69, 2.71, 2.72, 2.72, 2.72, 2.73]}, "guest_Voronoi_volume_A3": 12.9, "largest_move_of_the_host_A": 0.08, "guest_Bader_charge_e": 1.09, "segregation_energy_eV": -0.35}}, {"form": "in place of Ru, 3.0 Å from the plane (the roomiest site)", "such_places_per_nm2": 2.96, "r²SCAN": {"site_without_the_guest": {"neighbours": "12 Ru at a mean 2.67 Å", "Voronoi_volume_A3": 13.5}, "guest_to_neighbours_A": {"Ru": [2.58, 2.65, 2.67, 2.67, 2.67, 2.68, 2.7, 2.71, 2.71, 2.71, 2.72, 2.73]}, "guest_Voronoi_volume_A3": 13.6, "largest_move_of_the_host_A": 0.04, "guest_Bader_charge_e": 0.88, "segregation_energy_eV": -0.26}}], "lowest_form": {"segregation_energy_eV": {"r²SCAN": -0.88, "PBEsol": -0.95, "RPBE": -0.77}, "agreement": "The methods agree on the sign. In r²SCAN, PBEsol and RPBE the interface binds the guest. They span 0.18 eV, or 19% of the largest."}, "cohesion": {"method": "The cell is parted between its two materials by 13 Å of vacuum, with a dipole correction, and relaxed. The change in the work of separation is the guest's energy on the faces less that in its lowest form at the interface (Rice and Wang's measure), so a positive one strengthens it and a negative one embrittles it. This is ideal brittle parting, with no plasticity, and it matters only as far as the guest gathers there. r²SCAN relaxed 3 of the potential's forms on the faces. The two materials stay joined at the cell's second interface.", "lab_check": "This sort missed its lab check, of the sign of a guest's effect on adhesion. With the guest in the lowest form that counted on either face, r²SCAN (in some cases r²SCAN+rVV10) had the right sign in 12 of 13 cases where it lowers a measured adhesion, and in 6 of 11 where it raises one (3 of 11 before we found values on oxides' faces unsound, and stopped counting them). With the guest kept on the wire's face those were 9 of 13 and 9 of 11. Most of the measurements are loose, and a bare face can be far more reactive than a real one.", "doubts": ["Some of these results are doubtful; see the notes after them."], "with_the_guest_on_the_face_of_the_wire": {"form": "in place of Ru, 2.0 Å beneath the outermost plane of the face of Ru", "r²SCAN": {"site_without_the_guest": {"neighbours": "12 Ru at a mean 2.65 Å", "Voronoi_volume_A3": 13.2}, "guest_to_neighbours_A": {"Ru": [2.56, 2.56, 2.56, 2.67, 2.67, 2.68, 2.71, 2.71, 2.72, 2.72, 2.72, 2.72]}, "guest_Voronoi_volume_A3": 13.4, "largest_move_of_the_host_A": 0.02, "guest_Bader_charge_e": 0.92, "change_in_work_function_eV": -0.05, "segregation_energy_eV": -0.41}, "change_in_work_of_separation_eV_per_guest": {"r²SCAN": 0.47, "PBEsol": 0.58, "RPBE": 0.4}, "at_this_coverage": {"r²SCAN": {"J_m2": 0.07, "percent_of_the_clean_work": 2.4}}, "agreement": "The methods agree on the sign. In r²SCAN, PBEsol and RPBE it raises the work of this parting, which isn't the easiest. They span 0.18 eV, or 31% of the largest."}, "with_the_guest_on_the_face_of_the_other_material": {"form": "added, 0.9 Å beyond the outermost plane of the face of TaN", "r²SCAN": {"guest_to_neighbours_A": {"N": [1.9, 1.9, 1.9]}, "largest_move_of_the_host_A": 0.16, "guest_Bader_charge_e": 1.48, "change_in_work_function_eV": -1.23, "segregation_energy_eV": -0.61}, "change_in_work_of_separation_eV_per_guest": {"r²SCAN": 0.27, "PBEsol": 0.29, "RPBE": 0.32}, "at_this_coverage": {"r²SCAN": {"J_m2": 0.04, "percent_of_the_clean_work": 1.4}}, "agreement": "The methods agree on the sign. In r²SCAN, PBEsol and RPBE it raises the work of separation of the interface. They span 0.05 eV, or 16% of the largest."}, "notes_on_the_results": {"doubts": ["So its faces are metastable, and the value of a guest that disturbs them is unsure by up to about 0.5 eV."]}}, "structure": {"about": "The lowest form at the interface, relaxed in r²SCAN, in Å, from the guest outwards. The interface is normal to z.", "cell": [[10.817, 0.0, 0.0], [-5.409, 9.368, 0.0], [-5.409, 3.123, 22.328]], "atoms": "Mo 0.00 0.00 0.00; N -1.43 0.42 1.43; N 0.67 -1.67 1.44; N 1.46 1.18 1.37; Ru 1.22 -2.28 -0.44; Ru 2.66 0.04 -0.34; Ru 1.36 2.31 -0.42; Ru -2.73 0.12 -0.31; Ru -1.48 -2.34 -0.39; Ru -1.35 2.46 -0.38; Ru 1.29 -0.71 -2.44; Ru -1.40 -0.72 -2.38; Ru -0.06 1.60 -2.41; Ta -0.98 -1.22 2.68; Ta -0.17 1.66 2.65; Ta 1.93 -0.50 2.64; N -2.20 -2.41 1.49; N -0.60 3.35 1.42; Ru -0.07 -3.07 -2.49; Ru 2.65 1.60 -2.45; N 3.58 -0.98 1.37; Ru -2.75 1.61 -2.43; Ta -3.07 0.91 2.66; N -1.39 0.45 4.14; Ta 1.12 -3.37 2.64; Ta 2.72 2.38 2.64; N 0.71 -1.70 4.13; Ru -0.08 0.06 -4.52; N -4.30 -0.26 1.40; N 1.51 1.18 4.12; Ru 3.95 -2.27 -0.31; N -3.53 2.59 1.52; Ru -0.07 -4.62 -0.43; Ru 4.07 2.35 -0.41; Ru 4.01 -0.73 -2.42; Ru -4.03 2.45 -0.40; Ru 2.66 -3.07 -2.45; Ru -2.77 -3.06 -2.45; Ru -4.11 -0.73 -2.41; Ru 1.29 3.97 -2.44; Ru -1.40 3.96 -2.42; N 2.36 4.09 1.51; N 2.75 -3.91 1.49; Ta -3.90 -1.95 2.62; Ta -2.23 3.79 2.64; Ta -1.81 -4.09 2.64; Ru 1.28 -2.28 -4.58; Ru 2.65 0.06 -4.57; Ru 2.63 -4.56 -0.39; N -2.23 -2.43 4.13; Ta 0.66 4.54 2.63; Ru -1.43 -2.28 -4.57; Ru 1.28 2.40 -4.56; N -0.57 3.33 4.12; Ru -2.78 0.06 -4.56; Ru -1.43 2.41 -4.55; Ru -5.39 0.09 -0.34; Ta 4.01 -2.66 2.62; Ta 4.83 0.21 2.62; N 3.60 -0.99 4.10; Ta -0.97 -1.23 5.54; Ta -0.14 1.65 5.54; Ta 1.95 -0.51 5.52; N -4.31 -0.28 4.10; N -3.48 2.60 4.13; Ru -5.46 1.61 -2.46; Ru -4.12 3.96 -2.48; N 2.34 4.06 4.12; N 2.77 -3.87 4.12; Ta -3.05 0.92 5.53; Ru 3.99 -2.28 -4.57; Ru -0.08 -4.62 -4.60; Ru 3.99 2.40 -4.58; Ta -5.16 3.09 2.64; Ta 1.12 -3.39 5.52; Ru -4.13 2.41 -4.57; Ru 5.35 -3.06 -2.41; Ta 2.77 2.37 5.53; N 5.66 -3.16 1.34; Ru 1.26 -0.70 -6.71; Ru -0.09 1.63 -6.69; N -6.44 1.93 1.51; Ru -1.44 -0.71 -6.71; Ru 2.63 -4.62 -4.57; Ru 5.34 0.06 -4.56; Ta -3.89 -1.96 5.52; Ta -2.22 3.81 5.53; N -1.37 0.44 6.95; Ru 5.37 -4.67 -0.29; Ru 6.73 -2.34 -0.33; N 0.72 -1.71 6.92; Ta 0.69 4.53 5.52; N 1.53 1.17 6.95; Ta 4.02 -2.67 5.52; Ru 2.61 1.63 -6.70; Ru -0.10 -3.05 -6.74; Ru -2.78 1.63 -6.70; N -5.55 4.79 1.54; N -2.22 -2.44 6.92; N 5.67 -3.15 4.09; N -0.55 3.32 6.95; Ru 3.97 -0.71 -6.71; Ru 2.61 -3.04 -6.73; N -6.40 1.89 4.12; N 3.62 -0.99 6.94; Ta -5.96 0.21 5.52; Ta -5.13 3.09 5.52; N -3.46 2.59 6.92; N -4.29 -0.29 6.94; Ru -6.82 3.96 -2.48; Ru 5.33 -4.61 -4.56; N -5.55 4.78 4.13; Ru 6.68 -2.28 -4.57; Ta -0.93 -1.23 8.42; Ta -0.12 1.64 8.45; Ta 1.97 -0.51 8.41; Ru 1.27 -5.40 -6.75; Ru 5.33 1.62 -6.73; Ru -0.11 0.07 -8.81; Ta -3.02 0.90 8.41; Ru 5.31 -3.05 -6.71; Ta 1.15 -3.41 8.40; Ru 2.61 0.07 -8.83; N -2.62 5.49 6.92; Ru 1.25 2.41 -8.82; Ru 1.24 -2.26 -8.86; Ru -1.46 2.42 -8.81; Ru -1.48 -2.28 -8.86; Ru -2.82 0.07 -8.83; Ru 8.06 -4.73 -0.38; Ta -3.87 -1.97 8.41; Ru 3.97 -5.40 -6.71; Ta -2.20 3.77 8.42; Ru 6.67 -0.72 -6.71; N 5.68 -3.16 6.94; Ta 0.69 4.52 8.41; N -6.38 1.88 6.92; Ta 4.04 -2.67 8.41; N 0.75 -1.76 9.54; N -1.40 0.39 9.66; N 1.60 1.16 9.66; Ru 3.95 -2.25 -8.86; Ru 3.97 2.41 -8.86; Ru -0.11 -4.61 -8.88; N -5.54 4.77 6.90; Ru -4.16 2.42 -8.86; N -2.18 -2.45 9.55; N -0.56 3.37 9.66; Ta -5.94 0.19 8.41; Ru 2.59 -4.58 -8.85; Ta -5.13 3.07 8.40; Ru 5.32 0.07 -8.86; Ru 8.04 -4.62 -4.58; N 3.63 -0.98 9.65; N -3.50 2.58 9.54; Ta -7.21 5.25 5.52; N -4.27 -0.29 9.65; Ru 6.66 -5.40 -6.71; Ru 8.01 -3.06 -6.73; Ru -0.12 1.64 -10.85; Ru 1.29 -0.64 -10.88; Ru -1.41 -0.75 -10.89; Ru 5.30 -4.60 -8.82; Ru 6.64 -2.28 -8.86; N -2.63 5.47 9.55; Ru 2.60 1.72 -10.89; Ru -2.80 1.56 -10.88; Ru -0.09 -3.05 -10.94; N -5.13 -3.17 9.65; N -6.36 1.90 9.55; Ru 3.96 -0.60 -10.93; N -8.47 4.05 6.92; Ru 2.54 -3.00 -11.00; Ta -8.05 2.38 8.42; N -5.53 4.76 9.50; Ta -7.20 5.26 8.40; Ru 1.22 -5.41 -10.94; Ru 5.35 1.66 -11.00; Ru 5.19 -3.07 -10.93; Ru 9.37 -5.40 -6.75; Ru 3.86 -5.41 -10.89; Ru 8.01 -4.61 -8.86; Ru 6.72 -0.77 -10.93; N -8.43 4.10 9.54; Ru 6.56 -5.37 -10.88; Ru 7.98 -3.10 -11.00; Ru 9.34 -5.36 -10.94"}, "run_times": ["relaxations with the learned potential PET-MAD, which propose the guest's sites, 3 runs (96 to 187 atoms): 136 to 336 s each on 16 vCPUs (AMD EPYC).", "r²SCAN relaxation, 4 runs (96 to 97 atoms): 80 to 563 s each on 8 vCPUs (AMD EPYC, Intel Xeon).", "r²SCAN single point, with a search for lower electronic states, in the DFT code, 2 runs (96 atoms): 664 to 874 s each on 8 vCPUs (AMD EPYC).", "PBEsol stresses of the perfect crystal, for its lattice, in the DFT code (2 atoms): 13 s on 16 vCPUs (AMD EPYC).", "PBEsol single point, with a search for lower electronic states, in the DFT code, 2 runs (96 atoms): 578 to 681 s each on 8 vCPUs (AMD EPYC).", "RPBE stresses of the perfect crystal, for its lattice, in the DFT code (2 atoms): 13 s on 16 vCPUs (AMD EPYC).", "RPBE single point, with a search for lower electronic states, in the DFT code, 2 runs (96 atoms): 578 to 588 s each on 8 vCPUs (AMD EPYC).", "r²SCAN relaxation, 8 runs (187 atoms): 309 to 2,555 s each on 16 vCPUs (AMD EPYC 9755, Intel Xeon).", "r²SCAN relaxation, 5 runs (187 to 188 atoms): 16 to 36 s each on one H100.", "r²SCAN single point, with a search for lower electronic states, in the DFT code, in which at least one calculation stopped for want of memory, 2 runs (187 atoms): 114 to 2,341 s each on 16 vCPUs (AMD EPYC).", "r²SCAN single point, with a search for lower electronic states, in the DFT code, 2 runs (187 atoms): 135 to 385 s each on one H200.", "r²SCAN single point, with a search for lower electronic states, in the DFT code, 6 runs (187 atoms): 2,106 to 5,363 s each on 16 vCPUs (AMD EPYC, Intel Xeon).", "r²SCAN single point, with a search for lower electronic states, in the DFT code, 4 runs (187 to 188 atoms): 143 to 383 s each on one H100.", "PBEsol single point, with a search for lower electronic states, in the DFT code, 4 runs (187 to 188 atoms): 48 to 70 s each on one H100.", "PBEsol single point, with a search for lower electronic states, in the DFT code, 2 runs (187 atoms): 44 to 80 s each on one H200.", "RPBE single point, with a search for lower electronic states, in the DFT code, 4 runs (187 to 188 atoms): 49 to 73 s each on one H100.", "RPBE single point, with a search for lower electronic states, in the DFT code, 2 runs (187 atoms): 51 to 85 s each on one H200.", "r²SCAN relaxation (187 atoms): 21 s on one H200."]}